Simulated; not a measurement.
{"subject": "Diffusion of one Co adatom on Al(111) with Co in a quarter of its top layer", "series": ["Adatoms on Al(111) with Co in a quarter of its top layer, in which the adatom changes", "Co adatoms on Al(111), with a solute in a quarter of its top layer, in which the solute changes"], "substrate": "The cell has Al₆₀Co₄ and one adatom, in 11.35 × 11.35 Å at 60°, and is 22.5 Å high. It was cut from the fcc crystal (a = 4.014 Å in PBEsol), with close-packed rows along x, and its lowest 32 atoms are held. The added element's arrangement is a chosen model, p(2×2), and wasn't compared with others, such as mixed, clustered or misfitted ones. The clean slab was relaxed in each semilocal method, also from one random shake, after which it distorted by up to 1.95 Å in PBEsol (which lowers the cell by 1.69 eV) and by up to 2.10 Å in RPBE (which lowers the cell by 1.42 eV). Each method keeps its own lowest structure, and the others' began from r²SCAN+rVV10's. The lowest site's slab was also relaxed without its adatom. It ended under that clean slab, by 0.07 eV in PBEsol (with atoms moved by up to 0.8 Å) and 0.09 eV in RPBE (with atoms moved by up to 0.9 Å). So there adsorption energies count from that reconstructed layer, which this cell's size may select, and whose arrangement the site may or may not share. The clean surface's other values, the changes from it and the names of places are of the first structure. No other reconstruction was tried, whatever the real face does.", "method": {"PBEsol": "Plane-wave PAW in the DFT code, with a cutoff of 420 eV (the middle of a smooth one), 3 × 3 k-points centred on Γ, Gaussian smearing of 0.15 eV extrapolated to zero, and a dipole correction. Spin is collinear, with a free moment. Each site and saddle is converged to 0.03 eV/Å on DFT's own forces, and each saddle's DFT curvature along its path is negative or nearly zero, unless a doubt says otherwise. Forces had an SCF tolerance of 1e-6 eV an atom, which is looser than the default. Each energy had the default, and the program's search for lower electronic states. In a magnetic slab that search keeps the order of the slab's moments.", "r²SCAN+rVV10": "Converged in the same way at its own lattice constant (-0.6%), with a cutoff of 510 eV. PBEsol's points didn't give its barriers, so it had a search of its own, from those paths.", "RPBE": "Converged in the same way at its own lattice constant (+1.3%), with a cutoff of 420 eV. Its points began at PBEsol's, and it had no search of its own for other sites or paths.", "search": "The learned potential PET-OMat-S v1.0.0 and then PET-OMAD-S v1.0.0, corrected to this case's 128 PBEsol points, proposed the structures. From 43 unlike places it found 11 sites and traced 16 paths between sites. Exchange with the surface's atoms isn't covered. Every energy here is DFT's, but which sites a saddle joins, and the stability of each point in other directions, rest on that corrected potential.", "left_out": "The energies have no zero-point or thermal part, and no spin–orbit coupling. The cell is neutral, and the surface has no defects but those named."}, "known_errors": ["No measurement on a strained, capped, alloyed or partly covered metal was compared. Against 87 measured barriers on flat faces, mostly of metals, r²SCAN+rVV10's median error is 26% (0.08 eV), more often too high than too low, which misses our mark of 20%. Between cases that share an adatom or a substrate and differ by over 0.1 eV, it has the right order in 169 of 186 pairs, with a mean error of 47% of the mean difference. The measurements have errors too, and those of different laboratories sometimes differ severalfold. On the 67 that all three have, the median errors are 25% in r²SCAN+rVV10, 26% in PBEsol and 19% in RPBE.", "Against 26 measured adsorption energies of metal atoms, nearly all on metals, r²SCAN+rVV10's median error is 26% (0.53 eV; always guessing the measured median gives 15%), and it binds too strongly in 21. That misses our mark of 10%.", "A harder search from other starts, begun on another potential, was made for 24 random cases of this sort. It changed none of 31 barriers by over 0.03 eV, and 2 more had a value in only one of the searches. Rearranged structures are only met by chance, and it met one over 0.1 eV below the usual search's lowest in 1 of those cases. In one its lowest site was 1.6 eV (20%) higher.", "In 15 random cases on flat metals, two more layers with a finer k-mesh and more vacuum changed barriers by a mean of 0.01 eV (2% of their mean size) and at most 0.03 eV, and adsorption energies by a mean of 0.04 eV (1% or less of their mean size) and at most 0.14 eV. In 1 case the larger cell gave no barrier. In one more the two cells' lowest sites were unlike structures, 2.8 eV apart.", "In 11 random cases on flat metals, a wider cell changed barriers by a mean of 0.01 eV (3% of their mean size) and at most 0.07 eV, and adsorption energies by a mean of 0.04 eV (1% of their mean size) and at most 0.11 eV. In one more the two cells' lowest sites were unlike structures, 1.1 eV apart."], "meanings": "An adsorption energy is from the clean slab and the free atom, and is negative where the atom binds. A barrier for hopping is the highest saddle on the lowest route that was found from the adatom's lowest site to a copy of it, less that site's energy. A structure counts as rearranged, and not as a site, if an atom of the slab has left its place, or if the adatom lies over 2 Å below where it would touch the slab from above (by covalent radii).", "doubts": ["Some of these results are doubtful; see the notes after them."], "energies_eV": {"adsorption energy": {"PBEsol": -6.762, "RPBE": -5.238}}, "not_found": ["PBEsol has no barrier for hopping in the easiest direction, as it didn't converge on a saddle at the top of the path.", "r²SCAN+rVV10 has no barrier for hopping in the easiest direction, as the starts that were followed sank or reacted on the learned potential. That is no proof that DFT has no site on the surface.", "The barrier for hopping in any other direction isn't given in PBEsol and RPBE, as a structure that it uses has a whole endless row of the surface slid along, which only so small a cell allows.", "The adsorption energy in the rearranged structure isn't given in PBEsol, as a structure that it uses has a whole endless row of the surface slid along, which only so small a cell allows."], "agreement_between_methods": ["The adsorption energy spans 1.524 eV among these 2 methods, or 25% of their mean size.", "They agree on the sign of each energy that more than one of them gives."], "sites_and_saddles_in_PBEsol": {"lowest site": {"nearest_neighbours_A": "1 Al at 2.27, 1 Al at 2.33, 1 Al at 2.42, 1 Al at 2.44, 1 Al at 2.49, 1 Al at 2.60", "height_over_the_clean_slab's_outermost_atom_A": -0.93, "most_displaced_atom_of_the_slab": "Al, by 1.10 Å, with its neighbours 1 Co at 2.27, 1 Al at 2.67 Å", "adatom's_Bader_charge_e": -2.43, "adatom's_Hirshfeld_moment_muB": 0.0, "atoms_around_the_adatom_A": "Co 0.00 0.00 0.00; Al 0.30 -1.05 -1.99; Al 2.23 0.05 0.68; Al 0.43 2.31 0.56; Al -1.82 -1.50 0.63; Al -1.13 1.46 -1.67; Al 0.95 -2.39 0.37; Al 1.61 1.41 -1.80; Co -2.76 0.67 -0.09; Al -2.73 -0.97 -1.85; Al 3.14 -0.86 -1.87; Al -1.11 -3.38 -1.90; Al -2.60 3.06 0.53"}, "saddle of the hop in another direction, whose barrier isn't given": {"energy_over_the_lowest_site_eV": 3.03, "nearest_neighbours_A": "2 Al at 2.23, 1 Al at 2.31", "height_over_the_clean_slab's_outermost_atom_A": 1.03, "most_displaced_atom_of_the_slab": "Al, by 0.82 Å", "adatom's_Bader_charge_e": -1.48, "adatom's_Hirshfeld_moment_muB": 0.65, "cell's_moment_muB": 0.68, "adatom's_rough_share_of_the_motion_along_the_path": 0.53, "atoms_around_the_adatom_A": "Co 0.00 0.00 0.00; Al 0.02 1.66 -1.48; Al 1.05 -1.27 -1.51; Al -1.85 -0.49 -1.30; Co 2.34 0.88 -1.95; Al 2.26 2.95 -0.69; Co -2.24 2.15 -2.17; Al 0.89 0.45 -3.85; Co -2.26 -2.84 -2.12"}, "rearranged structure": {"energy_over_the_lowest_site_eV": -0.357, "place": "beneath the surface", "nearest_neighbours_A": "1 Al at 2.32, 1 Al at 2.33, 1 Al at 2.35, 2 Al at 2.40, 1 Al at 2.50, 1 Al at 2.63, 1 Al at 2.65", "height_over_the_clean_slab's_outermost_atom_A": -1.02, "most_displaced_atom_of_the_slab": "Al, by 2.23 Å, with its neighbours 1 Co at 2.51, 1 Co at 2.52, 1 Al at 2.70, 1 Al at 2.74, 1 Al at 2.79, 1 Al at 2.83 Å", "adatom's_Bader_charge_e": -3.27, "adatom's_Hirshfeld_moment_muB": 0.0, "atoms_around_the_adatom_A": "Co 0.00 0.00 0.00; Al 0.89 1.05 -1.86; Al -0.25 -2.00 1.17; Al -2.12 -0.04 1.02; Al -0.54 -1.63 -1.67; Al -0.33 2.31 0.57; Al 2.23 0.97 0.56; Al 2.12 -1.53 -0.23; Al -1.93 0.91 -1.58; Co -2.35 -2.26 0.02; Al -0.66 3.37 -1.91; Al -0.68 0.09 -4.05; Al 2.07 3.57 -0.41; Al 3.60 1.01 -1.81"}}, "clean_surface": {"work_function_eV": {"PBEsol": 4.02, "r²SCAN+rVV10": 4.07, "RPBE": 3.9}, "largest_Hirshfeld_moment_of_an_atom_muB": {"PBEsol": 0.0, "r²SCAN+rVV10": 1.33, "RPBE": 0.0}}, "free_atom": {"moment_muB": {"PBEsol": 3.0, "r²SCAN+rVV10": 3.0, "RPBE": 3.0}}, "notes_on_the_results": {"doubts": ["The search in PBEsol ended with a site or path that DFT hadn't converged and that might change a barrier.", "PBEsol converged on a lower minimum than the one given, which the search's last paths don't include, so it may have missed a lower site.", "The search met a structure in which the atom has gone beneath the surface, or displaced or reacted with its atoms, and which is 0.36 eV lower in PBEsol. So any barriers are those of a metastable adatom, and the barrier to that structure, which wasn't calculated, may be lower.", "In PBEsol a path between sites that is lower than the hop leads down into a rearranged structure, on the corrected potential. It wasn't counted as a hop, so the atom may well sink or react before it hops, and no rates are given.", "At the lowest site the atom lies at least partly within the top layer, so it is no ordinary adatom, and a hop's barrier includes its climb out.", "At the lowest site an atom far from the adatom has moved by 0.4 Å, so its energy probably depends on the cell's size.", "At the saddle of the hop in another direction an atom far from the adatom has moved by 0.5 Å, so its energy probably depends on the cell's size.", "The clean slab is magnetic in r²SCAN+rVV10 (up to 1.33 μB on an atom), but not in PBEsol and RPBE. That magnetism may be an error of the functional, which its values then carry.", "The clean slab takes another structure in PBEsol and RPBE than in r²SCAN+rVV10, so their values are for unlike surfaces."]}, "run_times": ["r²SCAN+rVV10 relaxation of a bulk metal in the DFT code (1 atoms): 7 s on 8 vCPUs (AMD EPYC).", "r²SCAN+rVV10 relaxation of a clean slab (64 atoms): 330 s on 16 vCPUs (AMD EPYC).", "PBEsol relaxation of a bulk metal in the DFT code (1 atoms): 5 s on 8 vCPUs (AMD EPYC).", "PBEsol relaxation of a clean slab, 2 runs (64 atoms): 39 to 112 s each on 16 vCPUs (AMD EPYC).", "search for sites and paths on the learned potential PET-OMat-S v1.0.0 (65 atoms): 991 s on 8 vCPUs (AMD EPYC).", "PBEsol single points that steer the search in the DFT code, 28 runs (65 atoms): 23 to 132 s each on 16 vCPUs (AMD EPYC, Intel Xeon).", "search for sites and paths on the learned potential PET-OMAD-S v1.0.0, corrected to the DFT points so far, 19 runs (65 atoms): 47 to 3,005 s each on 8 vCPUs (AMD EPYC, Intel Xeon).", "PBEsol points that settle a minimum, and its search for lower states, in the DFT code, 3 runs (65 atoms): 131 to 230 s each on 16 vCPUs (AMD EPYC, Intel Xeon).", "PBEsol points that settle a saddle, and its search for lower states, in the DFT code, 16 runs (65 atoms): 89 to 754 s each on 16 vCPUs (AMD EPYC, Intel Xeon).", "search for sites and paths on the learned potential PET-OMAD-S v1.0.0, corrected to the DFT points so far (65 atoms): 427 s on 16 vCPUs (Intel Xeon).", "PBEsol single point of a clean slab, with the search for lower states, in the DFT code (64 atoms): 75 s on 16 vCPUs (AMD EPYC).", "PBEsol states of a free atom in the DFT code (1 atoms): 26 s on 8 vCPUs (AMD EPYC).", "PBEsol single points for the adatom's vibrations in the DFT code, 2 runs (65 atoms): 53 to 163 s each on 16 vCPUs (AMD EPYC, AMD EPYC 9755).", "r²SCAN+rVV10 single point of a clean slab, with the search for lower states, in the DFT code (64 atoms): 407 s on 16 vCPUs (AMD EPYC).", "r²SCAN+rVV10 states of a free atom in the DFT code (1 atoms): 152 s on 8 vCPUs (AMD EPYC).", "r²SCAN+rVV10 points that settle a minimum, and its search for lower states, in the DFT code, 2 runs (65 atoms): 299 to 1,286 s each on 16 vCPUs (AMD EPYC).", "r²SCAN+rVV10 points that settle a saddle, and its search for lower states, in the DFT code, 2 runs (65 atoms): 265 to 674 s each on 16 vCPUs (AMD EPYC, Intel Xeon).", "r²SCAN+rVV10 single points that steer the search in the DFT code, 2 runs (65 atoms): 250 to 462 s each on 16 vCPUs (AMD EPYC 9755, Intel Xeon).", "RPBE relaxation of a bulk metal in the DFT code (1 atoms): 6 s on 8 vCPUs (AMD EPYC).", "RPBE relaxation of a clean slab, 2 runs (64 atoms): 58 to 128 s each on 16 vCPUs (AMD EPYC).", "RPBE single point of a clean slab, with the search for lower states, in the DFT code (64 atoms): 77 s on 16 vCPUs (AMD EPYC).", "RPBE states of a free atom in the DFT code (1 atoms): 30 s on 8 vCPUs (AMD EPYC).", "RPBE points that settle a minimum, and its search for lower states, in the DFT code (65 atoms): 118 s on 16 vCPUs (AMD EPYC).", "RPBE points that settle a saddle, and its search for lower states, in the DFT code, 2 runs (65 atoms): 114 to 240 s each on 16 vCPUs (AMD EPYC).", "PBEsol single points that steer the search in the DFT code, 2 runs (65 atoms): 10 s each on one H100.", "PBEsol points that settle a saddle, and its search for lower states, in the DFT code (65 atoms): 24 s on one H100.", "PBEsol points that settle a minimum, and its search for lower states, in the DFT code (65 atoms): 20 s on one H100.", "PBEsol relaxation of a clean slab (64 atoms): 13 s on one H100.", "PBEsol single point of a clean slab, with the search for lower states, in the DFT code (64 atoms): 20 s on one H100.", "RPBE relaxation of a clean slab (64 atoms): 9 s on one H100.", "RPBE single point of a clean slab, with the search for lower states, in the DFT code (64 atoms): 15 s on one H100."]}